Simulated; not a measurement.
{"formula": "SnSe", "space_group": "Cmcm", "property": "Seebeck coefficient against doping and temperature", "of": {"carriers": "holes"}, "method": {"name": "Boltzmann equation at a constant relaxation time, on r²SCAN's bands with spin–orbit coupling and without rVV10", "program": "The DFT code and BoltzTraP2 26.3.1", "known_error": "In our tests on 18 doped crystals with gaps under 1 eV in r²SCAN, it missed 76 measured coefficients by 24 μV/K in the median, and nine in ten by under 100."}, "notes": ["BoltzTraP2 interpolated the bands from 549 k-points that symmetry leaves distinct, and misses further points near the edges by about 1 meV.", "Each mass is that of one parabolic band with as many holes and the same conductivity or Seebeck coefficient. Those are of the holes alone, and count the undoped crystal's own among them.", "The values without an axis are for grains of all orientations side by side.", "While one sign of carrier conducts, the coefficient depends on how the relaxation time changes with energy, and not on its length. The second set of values has scattering in proportion to the density of states, which in doped crystals missed measurements by more, nearly always falling short, and sometimes had the wrong sign.", "Doping only moves the Fermi level in the static crystal's bands, which is crude at 10²¹ per cm³. Phonon drag and polarons are left out, and whether the crystal can be so doped or so heated isn't calculated.", "The remaining notes are on the crystal's structure and ground state.", "A real form can lie above another if it is made at high pressure or temperature. DFT can also misrank two forms, as r²SCAN puts rutile above anatase, and hcp Co above bcc."], "caution": "Some of these results are doubtful; see the notes after them.", "values": {"net_doping_per_cm3": [1e+18, 1e+19, 1e+20, 1e+21], "seebeck_coefficient_microvolt_per_K": {"300 K": [322, 164, 86, 23], "600 K": [221, 289, 158, 50], "900 K": [65, 229, 211, 82]}, "seebeck_coefficient_with_scattering_by_density_of_states_microvolt_per_K": {"300 K": [236, 75, 5, 7], "600 K": [176, 160, 42, 8], "900 K": [5, 111, 83, 11]}, "seebeck_coefficient_by_axis_microvolt_per_K": {"a": {"300 K": [326, 166, 90, 25], "600 K": [400, 298, 160, 54], "900 K": [307, 335, 216, 88]}, "b": {"300 K": [306, 149, 66, 23], "600 K": [-302, 190, 131, 58], "900 K": [-313, -227, 161, 97]}, "c": {"300 K": [322, 165, 86, 22], "600 K": [401, 297, 160, 47], "900 K": [323, 338, 213, 76]}}, "conductivity_over_relaxation_time_1e18_per_ohm_m_s": {"300 K": [0.23, 2.1, 17, 100], "600 K": [0.4, 1.8, 15, 95], "900 K": [1.7, 2.3, 13, 85]}, "conductivity_over_relaxation_time_by_axis_1e18_per_ohm_m_s": {"a": {"300 K": [0.24, 2.2, 18, 110], "600 K": [0.34, 1.9, 17, 100], "900 K": [1.2, 2.1, 14, 94]}, "b": {"300 K": [0.061, 0.53, 3.3, 14], "600 K": [0.31, 0.43, 2.8, 14], "900 K": [2.0, 1.3, 2.4, 13]}, "c": {"300 K": [0.4, 3.6, 30, 180], "600 K": [0.56, 3.2, 27, 170], "900 K": [1.9, 3.4, 23, 150]}}, "undoped_seebeck_coefficient_microvolt_per_K": {"300 K": 126, "600 K": 70, "900 K": 38}, "undoped_seebeck_coefficient_with_scattering_by_density_of_states_microvolt_per_K": {"300 K": 325, "600 K": 85, "900 K": -12}, "undoped_seebeck_coefficient_by_axis_microvolt_per_K": {"a": {"300 K": 553, "600 K": 380, "900 K": 295}, "b": {"300 K": -532, "600 K": -373, "900 K": -316}, "c": {"300 K": 542, "600 K": 384, "900 K": 315}}, "undoped_conductivity_over_relaxation_time_1e18_per_ohm_m_s": {"300 K": 0.0073, "600 K": 0.34, "900 K": 1.7}, "undoped_conductivity_over_relaxation_time_by_axis_1e18_per_ohm_m_s": {"a": {"300 K": 0.005, "600 K": 0.23, "900 K": 1.1}, "b": {"300 K": 0.0086, "600 K": 0.42, "900 K": 2.2}, "c": {"300 K": 0.0085, "600 K": 0.37, "900 K": 1.8}}, "undoped_carriers_of_each_sign_per_cm3": {"300 K": 1.9e+16, "600 K": 1e+18, "900 K": 5.9e+18}, "fermi_level_below_the_valence_band_top_eV": {"300 K": [-0.02, 0.06, 0.19, 0.44], "600 K": [-0.1, 0.0, 0.16, 0.42], "900 K": [-0.13, -0.08, 0.11, 0.4]}, "conductivity_mass_in_electron_masses": {"300 K": [0.12, 0.13, 0.16, 0.28], "600 K": [0.15, 0.15, 0.18, 0.3], "900 K": [0.19, 0.19, 0.21, 0.33]}, "seebeck_mass_in_electron_masses": {"300 K": [0.26, 0.32, 0.65, 0.78], "600 K": [0.46, 0.5, 0.71, 0.84], "900 K": [0.65, 0.66, 0.77, 0.95]}, "highest_power_factor_over_relaxation_time_1e10_W_per_m_K2_s": {"300 K": 16, "600 K": 45, "900 K": 74}, "doping_at_that_power_factor_per_cm3": {"300 K": 2e+20, "600 K": 3e+20, "900 K": 3e+20}, "seebeck_coefficient_at_that_power_factor_microvolt_per_K": {"300 K": 69, "600 K": 115, "900 K": 140}, "with_a_coefficient_of_at_least_100_microvolt_per_K": {"highest_power_factor_over_relaxation_time_1e10_W_per_m_K2_s": {"300 K": 10}, "doping_at_that_power_factor_per_cm3": {"300 K": 5e+19}, "seebeck_coefficient_at_that_power_factor_microvolt_per_K": {"300 K": 100}}, "gap_of_these_bands_eV": 0.28}, "structure": {"cell": {"a": 4.249, "b": 11.787, "c": 4.224}, "sites": [["Sn", "4c", 0, 0.1252, 0.25], ["Se", "4c", 0, 0.3547, 0.25]], "relaxed_in": "r²SCAN+rVV10", "starting_structure": "a measured one from the Crystallography Open Database"}, "ground_state": {"method": "r²SCAN+rVV10", "program": "dft", "energy_above_hull_meV_per_atom": 20, "magnetic_order": "none"}, "notes_on_the_results": {"notes": ["The undoped crystal's own electrons and holes change the coefficient by 10 μV/K or more up to 10¹⁸ per cm³ at 600 K and up to 10¹⁹ at 900 K, and the second set's often at heavier doping and lower temperature too. Those values hang on the gap, and on giving electrons and holes the same relaxation time. r²SCAN usually makes a gap too narrow. HSE06 gives these bands a gap of 0.45 eV.", "The bands have a gap of 0.28 eV, against a gap of 0.31 eV without spin–orbit coupling.", "Within 0.3 eV of their top, the valence bands have maxima at a point near k = (0, 1, 0.33) (2 valleys), at a point near k = (0.41, 0.99, 0) (2 valleys, 0.09 eV lower) and at a point near k = (0.37, 0, 0) (2 valleys, 0.20 eV lower). Here k is in the reciprocal axes of the conventional cell. Valleys with a barrier of under 15 meV between them count as one.", "The undoped values hang on the gap, and the coefficient above all on the assumption that electrons and holes have the same relaxation time. At 900 K the two sets disagree even in its sign, so the bands alone don't settle it. At 300 K they hold only for a perfect crystal, since a real one's defects can outnumber so few carriers.", "The highest power factor is sought among the dopings of 10¹⁷ to 10²¹ per cm³ that give the coefficient the carriers' own sign, and leave the Fermi level within 0.5 eV of the gap. At 300 K its coefficient is under 100 μV/K in size, so the carriers' own conduction of heat would leave a poor thermoelectric.", "The remaining notes are on the crystal's structure and ground state.", "The crystal lies 20 meV per atom above another structure of this formula, one from the Materials Project in space group Pnma.", "In r²SCAN+rVV10, a gap as narrow as this crystal's is often half the real one, or less."]}, "run_times": {"this_property": ["r²SCAN single point, 2 runs (4 atoms): 4 s (120 k-points) and 7 s (420 k-points) on 4 vCPUs (AMD EPYC).", "r²SCAN single point with band energies, 3 runs (4 atoms, 216 k-points): from 7 s (bands at 203 k-points) to 7 s (bands at 24 k-points) on 4 vCPUs (AMD EPYC), summing to 21 s.", "r²SCAN+SOC single point with band energies, 3 runs (4 atoms, 200 k-points): from 8 s (bands at 80 k-points) to 17 s (bands at 257 k-points) on 16 vCPUs (AMD EPYC), summing to 37 s.", "r²SCAN+SOC single point with band energies (4 atoms, 200 k-points, bands at 40 k-points): 9 s on 4 vCPUs (AMD EPYC).", "BoltzTraP2, band interpolation and Boltzmann transport (4 atoms, 5 bands, 549 irreducible k-points): 35 s on 4 vCPUs (AMD EPYC).", "BoltzTraP2, band interpolation and search for valleys (4 atoms, 5 bands, 549 irreducible k-points): 32 s on 4 vCPUs (AMD EPYC).", "Together these used 17 vCPU-minutes."]}}